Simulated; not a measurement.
{"formula": "VPd12Au3", "space_group": "P4/mmm", "property": "electric field gradients and quadrupole couplings", "method": {"name": "r²SCAN", "program": "dft", "known_error": "In our tests on 74 crystals, none a known magnet or with a U, 83 quadrupole couplings lay typically 10% from the measured ones, but small ones can be far off, and in four salts with nearly degenerate d orbitals Fe's Mössbauer splittings were mostly 1.6 to 3 times too large."}, "notes": ["Spin–orbit coupling is left out, which can move the gradients at and beside Au. In our tests it moved some heavy elements' by next to nothing, and Bi's in Bi₂Se₃ by over half.", "The gradients are those of the magnetic state, whose order, uneven filling of the orbitals or slight distortion can give a site a gradient or an asymmetry that the structure's symmetry forbids. An NQR line leaves out the hyperfine field of that order, which would split it.", "The remaining notes are on the crystal's structure and ground state.", "r²SCAN can give a metal moments that are too large, or that the real one lacks, and can choose the wrong order."], "caution": "Some of these results are doubtful; see the notes after them.", "values": {"sites": null}, "structure": {"cell": {"a": 3.932, "c": 15.802}, "sites": [["V", "1a", 0, 0, 0], ["Pd", "1c", 0.5, 0.5, 0], ["Pd", "1d", 0.5, 0.5, 0.5], ["Pd", "2h", 0.5, 0.5, 0.2454], ["Pd", "4i", 0, 0.5, 0.1169], ["Pd", "4i", 0, 0.5, 0.3734], ["Au", "1b", 0, 0, 0.5], ["Au", "2g", 0, 0, 0.2463]], "relaxed_in": "r²SCAN", "starting_structure": "a calculated one from the Alexandria database"}, "ground_state": {"method": "r²SCAN", "program": "dft", "energy_above_hull_meV_per_atom": 12, "magnetic_order": "antiferromagnetic"}, "notes_on_the_results": {"notes": ["The gradients are for atoms at rest. Vzz is the tensor's principal value of largest size, in 10²¹ V/m², and η its asymmetry. C_Q is the size of eQVzz/h, for ¹⁹⁷Au, which has spin 3/2 and Q = +547 mb (Stone, IAEA, INDC(NDS)-0833, 2021). A site's number counts its element's sites in the structure's order. None is given as a value, since a gradient at Au didn't settle.", "The gradient at Au1 didn't settle, since its Vzz of about +0.19 changes by 0.47 on a coarser mesh of k-points.", "At Au2, Vzz = +2.49 along c and η = 0, so ¹⁹⁷Au has C_Q = 33.0 MHz and its NQR line at 16.5 MHz.", "By Löwdin's projections, Au2's d orbitals hold 9.72 electrons, and dxy + dx²−y² − (dxz + dyz)/2 − dz² is 0.00, with z along the axis of Vzz. These counts move charge from anions to cations, so they compare only between sites with like neighbours, and to about 0.03 electron. A positive imbalance makes Vzz more positive, but uneven p orbitals, which aren't counted, often outweigh it.", "Vzz at other sites: V +1.75, Pd1 −5.99, Pd2 +3.56, Pd3 +2.96, Pd4 −3.85, Pd5 +2.70.", "At another element's site that isn't called unsure, a coarser mesh of k-points may change the gradient by up to a quarter, or by 0.04 × 10²¹ V/m² where it is small."]}, "run_times": {"this_property": ["r²SCAN single point with electric field gradients, 2 runs (32 atoms, spin-polarised, 800 eV cutoff): 5.2 min (196 k-points) and 5.3 min (128 k-points) on 16 vCPUs (Intel Xeon).", "r²SCAN single point (32 atoms, 324 k-points, spin-polarised): 4.1 min on 16 vCPUs (AMD EPYC).", "Together these used 3.9 vCPU-hours."]}}